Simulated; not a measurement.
{"formula": "Mg5In6Ga", "space_group": "Immm", "property": "plasma frequency and Fermi velocity", "method": {"name": "r²SCAN", "program": "The DFT code and BoltzTraP2 26.3.1", "known_error": "In our tests on 28 metals, its plasma frequencies missed the measured ones by 13% in the median and were mostly too high, most of all in the magnets Fe and FeSn, at 1.7 and 2.6 times the measured."}, "notes": ["BoltzTraP2 interpolated the bands from 6581 irreducible k-points. The sums over the Fermi surface are at 300 K, without spin–orbit coupling. The plasma frequency is Drude's, unscreened. All electrons are taken to have one mean free path λ, which isn't calculated. Correlations that make electrons heavier are left out."], "structure": {"cell": {"a": 4.523, "b": 8.858, "c": 13.512}, "sites": [["Mg", "2a", 0, 0, 0], ["Mg", "4i", 0, 0, 0.347], ["Mg", "4j", 0.5, 0, 0.1729], ["In", "4h", 0, 0.26, 0.5], ["In", "8l", 0, 0.2465, 0.1675], ["Ga", "2d", 0.5, 0, 0.5]], "relaxed_in": "r²SCAN", "starting_structure": "a calculated one from the Alexandria database"}, "values": {"plasma_frequency_eV": 7.57, "rms_fermi_velocity_1e5_m_per_s": 11.8, "resistivity_times_mean_free_path_1e-16_ohm_m2": 10.5, "lowest_plasma_frequency_eV": 6.9, "highest_plasma_frequency_eV": 7.96, "resistivity_times_mean_free_path_along_best_axis_1e-16_ohm_m2": 9.68, "resistivity_times_mean_free_path_along_worst_axis_1e-16_ohm_m2": 12.2}, "ground_state": {"method": "r²SCAN", "program": "dft", "energy_above_hull_meV_per_atom": 27, "magnetic_order": "none"}, "notes_on_the_results": {"notes": ["The plasma frequency is 7.96 eV along a, 7.80 along c and 6.90 along b, with a root mean square of 7.57. On their own k-mesh, these sums have 0.36 states per eV and atom at the Fermi level.", "The resistivity times λ is 9.68 × 10⁻¹⁶ Ω m² along a, 10.0 along c and 12.2 along b, with a harmonic mean of 10.5."]}, "run_times": {"this_property": ["r²SCAN single point with band energies, 14 runs (12 atoms, 189 k-points): from 8 s (bands at 58 k-points) to 75 s (bands at 2,194 k-points) on 16 vCPUs (AMD EPYC), summing to 8.6 min.", "BoltzTraP2, band interpolation and Boltzmann transport, 5 runs (12 atoms, 7 bands): from 10 s (58 irreducible k-points) to 43 s (2,349 irreducible k-points) on 4 vCPUs (AMD EPYC), summing to 96 s.", "BoltzTraP2, band interpolation and Boltzmann transport (12 atoms, 7 bands, 6,581 irreducible k-points): 3.2 min on 32 vCPUs (AMD EPYC).", "Together these used 4.1 vCPU-hours."]}}